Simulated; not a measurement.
{"formula": "Ag2O3", "space_group": "Fdd2", "property": "doping limits", "method": {"name": "r²SCAN supercells of the charged native defects, at one k-point, corrected for their size, and set against HSE06's band edges", "program": "VASP 6.6.1, with our DFT code for the band edges and the permittivity, and pydefect 0.10.1 for the correction", "known_error": "Where two crystals' limits differed by 0.75 eV or more, the one with the lower value had reached the higher measured carrier density in 26 of 26 p-type pairs, mostly against three oxides, and 36 of 47 n-type ones, and in wide gaps the limits can be too hopeful by 0.7 eV or more."}, "notes": ["The limits are from vacancies of Ag and O; interstitial Ag and O; the antisites O on Ag and Ag on O. Net charges are in brackets, with any spin. With its electrons paired, each is taken at its usual charges, or, if it has none, at growing charges of both signs, up to one that is too great for it, and beyond 4 only as far as its ions' full charges lead. Unpaired electrons are tried where one of those states has a level for them. A listed state needn't be the defect's stable one anywhere in the gap, and at a high charge may include carriers that the host traps beside it. The supercell has 80 atoms, and its images lie 10.5 Å apart. There, at one mean-value k-point, away from Γ, VASP relaxed 55 defect structures with PBEsol, and then, with r²SCAN, each defect's best at each charge that it held. A relaxation stops, often at its first step in the second functional, once it is predicted to gain under 4 meV more in the first or 8 meV in the second, and that gain is counted. One that runs out of steps may have up to 50 meV left. The size correction (after Kumagai and Oba) uses a static permittivity of 9.2 to 15.6 by axis.", "A limit is the Fermi level at which the first of these native defects costs nothing, and says nothing of whether a dopant dissolves or is shallow.", "The remaining notes are on the crystal's structure and ground state.", "In our tests on oxides and fluorides of Cu or Ag that is beyond divalent, the gap in r²SCAN was typically 45 to 65% narrower than HSE06's, which may itself be too wide."], "caution": "Some of these results are doubtful; see the notes after them.", "structure": {"cell": {"a": 10.495, "b": 12.902, "c": 3.695}, "sites": [["Ag", "16b", 0.1175, 0.2035, 0], ["O", "8a", 0, 0, 0.0864], ["O", "16b", 0.0173, 0.3323, 0.1199]], "relaxed_in": "r²SCAN", "starting_structure": "a measured one from the Crystallography Open Database"}, "values": {"host_band_gap_eV": 1.75, "p_type_limit_above_valence_band_eV": 0.68, "n_type_limit_below_conduction_band_eV": -1.26, "growth_for_these_limits": "the only one that competing phases leave"}, "ground_state": {"method": "r²SCAN", "program": "our DFT code", "energy_above_hull_meV_per_atom": 86, "magnetic_order": "none"}, "notes_on_the_results": {"notes": ["Aligned by the mean electrostatic potential, HSE06's valence-band top lies 0.86 eV below r²SCAN's, and its conduction-band bottom 0.21 eV above r²SCAN's, whose gap is 0.68 eV with the supercell's settings. The chemical potentials are bounded by the crystal's competing phases, calculated in our DFT code with r²SCAN at 0 K, and by O₂ at 1000 K and 1 bar, with free energies from CODATA and the NIST-JANAF tables. Any lower form of its own formula is ignored. These energies put the crystal 80 meV per atom above its competing phases of other formulas, so it is taken as level with them, which narrows the chemical potentials' range or fixes them. No growth is in equilibrium with so unstable a crystal. Its own atoms' chemical potentials are on average 0.08 eV higher than those that are used, and one element's may be many times that, which could shift a limit either way.", "p-type limit: 0.68 eV, counted from the valence-band top into the gap. With the Fermi level there, the O vacancy (2+) and interstitial Ag (2+, spin 1/2) cost nothing. This is with chemical potentials, counted from the elements at 0 K, of −0.31 eV for Ag and 0.00 eV for O, in equilibrium with solid AgO from the Materials Project. By these energies the crystal can't form from O₂ at 1000 K and 1 bar (−1.10 eV for O).", "In that growth, with the Fermi level at the valence-band top, the formation energies, in the order in which the donors would pin it, are −1.37 eV for the O vacancy (2+), −1.36 eV for interstitial Ag (2+, spin 1/2), −1.87 eV for interstitial Ag (3+), −0.47 eV for the O vacancy (+, spin 1/2), −1.87 eV for Ag on O (4+, spin 1/2), −0.93 eV for the O vacancy (3+, spin 1/2), −0.89 eV for Ag on O (3+), −0.36 eV for Ag on O (2+, spin 1/2), 0.12 eV for Ag on O (+) and 0.58 eV for interstitial Ag (+). Where a defect costs more at a greater charge, by these energies it never takes that charge with the Fermi level in the gap. Around the O vacancy (2+), one Ag atom nearby moves 1.0 Å, and then has 4 O at 1.99 to 2.05 Å, while one other Ag atom moves 0.7 Å.", "n-type limit: −1.26 eV, counted from the conduction-band bottom into the gap, and so inside the band. Only with the Fermi level there would the Ag vacancy (2−, spin 1/2) cost nothing. This is in the same growth.", "In that growth, with the Fermi level at the conduction-band bottom, the formation energies, in the order in which the acceptors would pin it, are 2.52 eV for the Ag vacancy (2−, spin 1/2), 3.84 eV for the Ag vacancy (3−), 1.59 eV for Ag on O (−), 2.31 eV for O on Ag (−) and 2.35 eV for the Ag vacancy (−). Where a defect costs more at a greater charge, by these energies it never takes that charge with the Fermi level in the gap. Around the Ag vacancy (2−, spin 1/2), its 4 nearest O (at first 1.96 to 2.05 Å away) move by up to 0.1 Å outwards and 0.5 Å inwards, and two O have formed a bond of 1.38 Å.", "O on Ag (+) and Ag on O (5+) are left out, since each doesn't hold that charge here, and takes electrons from the valence band or from distant atoms. Interstitial O (2−), interstitial O (−), O on Ag (3−), O on Ag (2−), Ag on O (3−) and Ag on O (2−) are left out, since each doesn't hold that charge here, and gives electrons to the conduction band or to distant atoms. Whether a defect holds a charge was tested only in PBEsol or r²SCAN, so a state that is left out might be held with the Fermi level between r²SCAN's band edge and HSE06's. Both limits lie beyond r²SCAN's own band edges, so such a state could pin the Fermi level sooner. A hole or an electron in a wide orbital that is made of a band's own states is taken to move with that band's edge from r²SCAN to HSE06. The formation energies above include that change, which is 0.86 eV for the O vacancy (3+, spin 1/2), 0.21 eV for the Ag vacancy (2−, spin 1/2) and 0.42 eV for Ag on O (−). Far inside a band, a charge state that wasn't calculated can form first. So may one that the defect doesn't hold at the band's edge. Such a limit can therefore be too hopeful, by up to about 1 eV."]}, "run_times": {"this_property": ["Our DFT code, r²SCAN single point (10 atoms, 81 k-points): 11 s on 4 vCPUs (AMD EPYC).", "Our DFT code, HSE06 single point with band energies (10 atoms, 192 k-points, bands at 5 k-points): 1.9 min on 16 vCPUs (AMD EPYC).", "Our DFT code, r²SCAN single point with band energies (10 atoms, 192 k-points, bands at 4 k-points): 13 s on 4 vCPUs (AMD EPYC).", "Our DFT code, r²SCAN DFPT Γ-point phonons, permittivity and Born charges with their ground state (10 atoms, 192 k-points, further k-points of its own for the field's response): 2.8 min on 4 vCPUs (Intel Xeon Platinum 8488C).", "pydefect, finite-size charge corrections, 73 runs: 2 to 4 s each on 4 vCPUs, summing to 2.7 min.", "Its runs, timed or not, include those on the perfect crystal, and any on an element, but not those behind its hull of competing phases."]}}